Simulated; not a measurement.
{"formula": "In2GeTe4", "space_group": "I-4", "property": "piezoelectric response", "method": {"name": "r²SCAN+rVV10, from the Berry phases and stresses of strained cells, the Born charges and the vibrations at Γ, at 0 K, with the response to a field in r²SCAN", "program": "dft", "known_error": "In our tests of r²SCAN on three crystals like wurtzite, d₃₃ was 2 to 20% from the measured one, and a soft crystal's coefficients, or those whose electrons' and atoms' parts largely cancel, can be much further off."}, "notes": ["The coefficients are the independent ones of one domain, in Voigt's notation, with x along a and y in the plane of a and b. e is for a held strain, and d for a free crystal.", "The values leave out spin–orbit coupling.", "The remaining notes are on the crystal's structure and ground state.", "Without spin–orbit coupling, a narrow gap in r²SCAN+rVV10 of a compound of Sb, Te, Hg or Tl can be too wide as well as too narrow."], "structure": {"cell": {"a": 6.387, "c": 12.404}, "sites": [["In", "2a", 0, 0, 0], ["In", "2c", 0, 0.5, 0.25], ["Ge", "2b", 0, 0, 0.5], ["Te", "8g", 0.2203, 0.7337, 0.8598]], "relaxed_in": "r²SCAN+rVV10", "starting_structure": "a calculated one from the Open Quantum Materials Database"}, "values": {"largest_longitudinal_e_C_per_m2": null, "largest_longitudinal_d_pC_per_N": null, "largest_shear_d_pC_per_N": null, "size_of_hydrostatic_d_pC_per_N": null, "largest_longitudinal_g_mV_m_per_N": null, "largest_thickness_coupling_k2_percent": null, "largest_shear_thickness_coupling_k2_percent": null, "largest_clamped_film_e31f_C_per_m2": null, "largest_harvesting_figure_GPa": null, "e_C_per_m2": null, "d_pC_per_N": null}, "ground_state": {"method": "r²SCAN+rVV10", "program": "dft", "energy_above_hull_meV_per_atom": 111, "magnetic_order": "none"}, "notes_on_the_results": {"notes": ["No reliable coefficients were found. With the atoms free, the lowest eigenvalue of the elastic constants, which counts a shear's constant twice, is −71.1 GPa, and still −50.6 GPa with the vibrations and strains stiffened by their likely error, so in this method the structure is mechanically unstable. The lowest eigenvalue belongs to the strain ε₄, with x along a and y in the plane of a and b. What the strained cells gave in r²SCAN+rVV10 follows. Those numbers are for a cell that is held in this shape, and don't count as results. Elastic constants, with the atoms free and no field: C₁₁ = 29.0, C₁₂ = 17.1, C₁₃ = 22.9, C₃₃ = 32.8, C₄₄ = −35.5, C₆₆ = −2.5 and C₁₆ = −1.4 GPa. Piezoelectric stress coefficients, with x along a and y in the plane of a and b: e₁₄ = −2.11, e₁₅ = −0.13, e₃₁ = −0.08 and e₃₆ = −0.39 C/m²."]}, "run_times": {"this_property": ["r²SCAN+rVV10 finite-difference Γ-point phonons with their ground state, 2 runs (7 atoms): 81 s (5×5×5 k-mesh) and 3.5 min (432 k-points) on 16 vCPUs (AMD EPYC).", "r²SCAN DFPT permittivity and Born charges with their ground state (7 atoms, 5×5×5 k-mesh, further k-points of its own for the field's response): 26 s on 16 vCPUs (AMD EPYC).", "r²SCAN+rVV10 single point with Berry-phase polarisation, 3 runs (7 atoms, 6×6×6 k-mesh): 76 s to 1.7 min each on 4 vCPUs (AMD EPYC), summing to 4.6 min.", "r²SCAN+rVV10 single point with Berry-phase polarisation, 2 runs (7 atoms, 6×6×6 k-mesh): 55 to 58 s each on 16 vCPUs (AMD EPYC).", "Together these used 2.2 vCPU-hours."]}}